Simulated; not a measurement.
{"material": "amorphous Al₅₆Hf₄₄ oxynitride with 50% N", "nominal_atomic_percent": {"Al": 23.57, "Hf": 18.52, "N": 28.96, "O": 28.96}, "how_its_cells_were_made": "The learned potential PET-MAD-S 1.6 cooled 6 melts of about 101 atoms (starting temperature 4200 to 4400 K) at 92 to 96 K/ps, with its pressure corrected to DFT's, to 45% of their starting temperature, and then to 300 K in a few ps. VASP, in r²SCAN+rVV10 without spin, then relaxed each glass's atoms and volume at 0 K. Springs kept the hot anions from pairing. So fast a quench leaves more disorder than a real glass has, and the composition may really crystallise or unmix.", "cell": "Number 4 of 6. One cell's values scatter about the glass's.", "atoms_in_the_cell": {"Al": 23, "Hf": 19, "N": 29, "O": 29}, "structure": {"method": "A learned potential's quench, last relaxed in r²SCAN+rVV10 by our DFT code.", "cubic_cell_side_angstrom": 10.686, "positions_angstrom": {"Al": [[4.86, 2.74, 8.37], [5.91, 0.33, 6.83], [8.29, 1.43, 7.27], [4.1, 5.18, 3.65], [8.76, 6.1, 0.02], [10.01, 4.14, 5.62], [3.87, 7.72, 3.2], [4.81, 5.3, 10.43], [1.79, 3.78, 0.48], [8.0, 9.63, 4.83], [1.78, 6.03, 4.59], [5.95, 0.69, 9.56], [0.4, 0.92, 0.97], [7.44, 4.59, 1.97], [2.86, 2.25, 2.81], [1.43, 6.47, 1.78], [6.39, 6.73, 5.21], [7.51, 4.36, 6.44], [0.59, 4.91, 8.49], [3.58, 7.89, 10.68], [2.41, 7.5, 7.03], [0.45, 8.69, 1.2], [4.35, 5.15, 6.44]], "Hf": [[0.38, 2.0, 8.41], [10.54, 3.64, 2.79], [8.07, 9.33, 10.44], [0.04, 9.69, 6.71], [3.32, 10.15, 1.67], [2.2, 3.09, 6.04], [1.08, 9.16, 3.89], [6.63, 7.79, 2.32], [7.55, 3.21, 9.59], [5.44, 8.19, 8.18], [8.41, 6.7, 7.86], [3.57, 0.03, 5.25], [0.56, 7.65, 9.24], [2.86, 10.61, 8.64], [7.83, 0.96, 1.85], [9.23, 6.57, 3.56], [5.15, 2.86, 1.17], [6.61, 2.37, 4.48], [9.59, 1.21, 4.7]], "N": [[4.65, 6.91, 9.65], [6.71, 1.71, 0.18], [8.35, 2.78, 5.81], [3.0, 4.83, 5.21], [1.37, 2.44, 1.66], [8.15, 6.61, 1.73], [6.72, 2.86, 2.51], [7.64, 7.89, 4.2], [4.36, 9.94, 7.18], [9.91, 9.74, 4.76], [1.7, 8.96, 8.0], [2.71, 6.33, 3.02], [6.47, 1.77, 7.99], [0.18, 7.6, 2.69], [7.72, 0.63, 3.96], [4.06, 1.23, 1.85], [1.2, 10.19, 1.95], [8.79, 4.56, 3.24], [10.01, 5.95, 9.33], [10.07, 0.86, 6.91], [5.26, 6.72, 3.76], [5.22, 1.22, 5.36], [3.3, 9.39, 3.68], [0.48, 3.78, 7.04], [6.77, 7.39, 6.91], [5.99, 4.81, 5.59], [1.77, 7.59, 0.35], [6.54, 9.74, 9.15], [7.2, 9.6, 1.54]], "O": [[4.01, 3.61, 2.89], [0.27, 2.83, 4.65], [7.63, 4.7, 8.16], [1.63, 6.27, 8.06], [5.51, 3.84, 9.61], [9.68, 1.78, 2.62], [0.22, 5.29, 4.36], [3.44, 4.29, 0.31], [1.54, 7.56, 5.45], [1.62, 10.24, 5.56], [7.75, 7.29, 9.75], [2.62, 1.77, 4.5], [8.89, 5.54, 6.04], [5.81, 5.04, 1.23], [4.27, 1.37, 9.34], [4.05, 6.89, 6.85], [10.0, 8.57, 10.59], [9.05, 2.21, 8.78], [4.46, 8.24, 1.57], [2.2, 1.49, 7.43], [0.71, 4.95, 1.37], [1.11, 0.75, 9.87], [1.04, 3.6, 9.6], [8.32, 4.35, 0.35], [9.34, 0.38, 0.51], [9.72, 8.26, 7.76], [3.83, 3.69, 7.36], [3.52, 9.65, 10.33], [7.58, 10.47, 6.45]]}}, "density": {"method": "The volume that VASP's r²SCAN+rVV10 gave after the learned potential's quench.", "known_error": "It was 4% from the measured density (root mean square) in 45 oxide glasses and dense films.", "g_per_cm3": 6.64}, "thermal_conductivity": {"method": "Calculated by the harmonic theory of Allen and Feldman, in r²SCAN+rVV10 without spin, by our plane-wave PAW DFT code. That relaxed the cell's atoms again at its volume, to 0.003 eV/Å, and found its force constants by perturbation theory, at 500 eV and Γ. They were interpolated to 4×4×4 wavevectors, with the long-ranged forces of the Born charges. A mode's diffusivity sums its couplings to the others by the heat flux, and we gave that sum's delta function a Gaussian's standard deviation of 1.4 meV, which is four spacings of the lower half of the modes. The modes have Bose–Einstein statistics, and the structure is frozen at every temperature. Anharmonicity, the long free paths of sound waves, any electrons' heat and a film's interfaces are left out.", "known_error": "It usually reads low, and it failed its check on films. For about 55 bulk oxide glasses at room temperature, it gave a median 0.8 of the measured value, and 0.65 to 1.1 for eight in ten. About a quarter of those were measured as diffusivities, which we multiplied by our own heat capacities. For 19 oxide and nitride films the median was 0.8 too, but that range was 0.5 to 1.6, and it predicted the changes between one laboratory's films no better than assuming none. In–Zn and In–Ga–Zn oxides read 0.45 to 0.75, and no oxide of Hf or Zr could be checked. Other temperatures are nearly unchecked, and the cold values can be much lower still, as Si₃N₄'s was at 100 K.", "at_300_k_w_per_m_k": 0.803, "along_x_y_and_z_at_300_k_w_per_m_k": [0.794, 0.78, 0.834], "by_temperature_w_per_m_k": {"100 K": 0.342, "150 K": 0.499, "200 K": 0.627, "250 K": 0.727, "300 K": 0.803, "400 K": 0.903, "500 K": 0.961, "600 K": 0.997}}, "dielectric_response": {"method": "Perturbation theory in r²SCAN+rVV10 by our DFT code, on a shifted 2×2×2 mesh, with the ions' part from the harmonic modes at Γ. One soft mode can dominate that part in a cell.", "known_error": "These weren't themselves checked against measurements. In 356 oxide cells both constants were a median 2% above those of a method in VASP, whose static constant erred by about 25% against measured oxides. That one was 1.6 to 1.8 times too high for five of nine films with much La or Zr, and only 0.4 to 0.6 of the four highest measured constants, those of Nb₂O₅, SrTa₂O₆, LaLuO₃ and a bismuth borate.", "electronic_dielectric_constant": 4.65, "static_dielectric_constant": 15.9, "mean_born_charges_e": {"Al": 2.77, "Hf": 4.59, "N": -2.83, "O": -2.38}}, "run_times": ["r²SCAN+rVV10 relaxation, perturbation theory with a field and Allen–Feldman sums in our DFT code (100 atoms): 640 s on 16 vCPUs (AMD EPYC)."]}